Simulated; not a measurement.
{"formula": "Cs2Co2Mo3O12", "space_group": "P2_12_12_1", "property": "orbital make-up of the electronic states", "method": {"name": "r²SCAN+U (U = 2.3 eV on Co and 2.7 eV on Mo), with Löwdin's projections of the states", "program": "our DFT code", "known_error": "In our tests on eleven compounds of Cr to Ni, VASP's U, which acts on other orbitals than our DFT code's, gave the d states 1 to 9 points more of the valence edge, in one made the lowest empty state another band's, and moved the d states' centre up by up to 0.4 eV and the anion's p down by up to 0.6 in the five where those were compared, while another choice of orbitals often changes a share by 10 to 60% of itself."}, "notes": ["Our DFT code projects the states on free atoms' orbitals, made orthogonal by Löwdin's method, and our own script averages over energy, so counts and shares are approximate.", "A shell's centre is the mean energy of the middle 80% of its filled states, over all its element's atoms, and its marks are the means around their 10% and 90% points. Its count includes its share of the bonds, so a formally empty shell has one too.", "What a shell has below the lowest energy that is counted, as in the 2s bands of N, O and F, is left out, so its count can be short.", "Energies are from the valence-band top, and states are counted down to −12 eV, or −17 for Cs 5p. A shell may have gaps between its marks, so its centre is a mean and needn't be a level. Weight in a distant band can pull a mark far out, and the centre too.", "The U lowers the filled states of the shell that it acts on and raises the empty ones, so these figures depend on its size.", "The shares of the highest filled and the lowest empty state are means over any states that are degenerate with them. Those within 0.3 eV can differ, since a flatter band nearby can outweigh that state.", "The rest of the states lies in shells that aren't named, such as most elements' outer s, or in no orbital, as between the atoms. Most metals' empty p shells aren't projected on, so their neighbours' counts and shares take in part of that weight.", "The empty d shell of Cs isn't projected on, so the other atoms' shares take in part of that weight.", "These states are calculated without spin–orbit coupling, which would split Cs 5p.", "The remaining notes are on the crystal's structure and ground state.", "In our tests on oxides, the gap in r²SCAN with a U missed measured ones by 0.5 eV on average, and was about as often too wide as too narrow.", "r²SCAN+U can choose the wrong magnetic order, or give one to a crystal that really has none.", "With a U, an order of the d orbitals can distort a crystal far more than it really does."], "caution": "The crystal's structure or ground state is in some doubt; see the notes after the results.", "values": {"filled_shells": {"Cs 5p": {"electrons_per_atom": 6.0, "centre_eV": -7.11, "lower_mark_eV": -7.4, "upper_mark_eV": -6.2}, "Co 3d": {"electrons_per_atom": 7.1, "centre_eV": -2.28, "lower_mark_eV": -5.2, "upper_mark_eV": -0.1}, "Mo 4d": {"electrons_per_atom": 3.4, "centre_eV": -4.45, "lower_mark_eV": -5.6, "upper_mark_eV": -2.9}, "O 2p": {"electrons_per_atom": 4.9, "centre_eV": -2.88, "lower_mark_eV": -5.1, "upper_mark_eV": -1.2}}, "shares_within_0.3_eV_of_the_valence_band_top_percent": {"Co 3d": 75, "O 2p": 21, "Mo 4d": 2, "the rest": 1}, "shares_within_0.3_eV_of_the_conduction_band_bottom_percent": {"Co 3d": 46, "Mo 4d": 31, "O 2p": 18, "the rest": 5}, "shares_of_the_highest_filled_state_percent": {"Co 3d": 74, "O 2p": 24, "Mo 4d": 1, "the rest": 1}, "shares_of_the_lowest_empty_state_percent": {"Co 3d": 46, "Mo 4d": 32, "O 2p": 17, "the rest": 5}}, "structure": {"cell": {"a": 10.858, "b": 10.866, "c": 10.883}, "sites": [["Cs", "4a", 0.0448, 0.0427, 0.0404], ["Cs", "4a", 0.1805, 0.3209, 0.6787], ["Co", "4a", 0.1134, 0.8886, 0.3853], ["Co", "4a", 0.1629, 0.6616, 0.8374], ["Mo", "4a", 0.0269, 0.1988, 0.3773], ["Mo", "4a", 0.1219, 0.9717, 0.6967], ["Mo", "4a", 0.1978, 0.3761, 0.026], ["O", "4a", 0.0155, 0.0439, 0.3279], ["O", "4a", 0.0198, 0.548, 0.7765], ["O", "4a", 0.041, 0.3314, 0.0169], ["O", "4a", 0.0488, 0.7911, 0.2333], ["O", "4a", 0.0509, 0.723, 0.9815], ["O", "4a", 0.1051, 0.8176, 0.7435], ["O", "4a", 0.1689, 0.9846, 0.5412], ["O", "4a", 0.181, 0.2456, 0.3961], ["O", "4a", 0.2149, 0.7387, 0.4504], ["O", "4a", 0.2247, 0.5164, 0.9477], ["O", "4a", 0.2344, 0.0477, 0.7867], ["O", "4a", 0.2471, 0.3945, 0.1789]], "relaxed_in": "r²SCAN+U (U = 2.3 eV on Co and 2.7 eV on Mo)", "starting_structure": "a calculated one from the Materials Project"}, "ground_state": {"method": "r²SCAN+U", "program": "our DFT code", "energy_above_hull_meV_per_atom": 0, "magnetic_order": "antiferromagnetic", "kind_of_order_is_decided_in_this_method": false}, "notes_on_the_results": {"notes": ["The highest energy at which Cs 5p holds most of the states is −6.90 eV, and the next band begins 1.05 eV above that.", "The remaining notes are on the crystal's structure and ground state.", "The crystal's relaxation began in space group P2_13 with 76 atoms in the primitive cell, and didn't keep that symmetry.", "The magnetic order is undecided, since the lowest states are too close to rank with confidence.", "The electrons with a U may settle in several states, and this is the lowest that a search found in this cell."]}, "run_times": {"this_property": ["Our DFT code, r²SCAN+U single point with density of states (76 atoms, 3×3×3 k-mesh, 5×5×5 k-mesh for the density of states, spin-polarised): 56 min on 16 vCPUs (Intel Xeon)."]}}